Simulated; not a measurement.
{"title": "Cd in place of Ga, by its depth in GaAs(001)-β2(2×4)", "sort": "surface segregation", "process": "epitaxy on GaAs from the vapour, or its doping, pretreatment or contamination", "equation": "Cd (deep) + Ga (shallow) → Cd (shallow) + Ga (deep)", "surface": "GaAs(001)-β2(2×4): two As dimers on top and one in a trench. It is clean.", "series": [{"series": "surface segregation, as the dopant changes (its sublattice: cation sites; crystal: GaAs; face: (001)-β2(2×4); cover: none)", "what_changes": "the dopant", "here": "Cd"}, {"series": "surface segregation, as the face changes (dopant: Cd; its sublattice: cation sites; crystal: GaAs; cover: none)", "what_changes": "the face", "here": "(001)-β2(2×4)"}], "method": {"slab": "The slab has 11 atomic layers, and was built at the bulk's r²SCAN+rVV10 lattice constants. Its lowest two layers are held, as is the underside's ending of H on three dangling bonds in four. The top's reconstruction and cover were chosen, and weren't tested against others. The dopant was relaxed from the lattice's sites. No other form, such as an interstitial, was searched for. For this record DFT relaxed all but the 56 held atoms of the slab's 188 (CdGa₇₅As₈₈H₂₄), in a periodic cell of 15.97 by 15.97 Å at 90° (2.55 nm²) that is 27.5 Å high.", "dft": "Plane-wave PAW DFT in our DFT code, with a cutoff of 510 eV (around which the plane waves fade out), the single k-point (0.25, 0.25), Gaussian smearing of 0.02 eV and a dipole correction. Structures were converged on r²SCAN+rVV10's own forces, to 0.03 eV/Å unless a doubt says otherwise, by our optimiser, in which a learned potential only chooses the next point. Each energy is then a single point with a search for lower electronic states, magnetic ones included. The values in HSE06-D3(BJ), rev-vdW-DF2 and RPBE are such single points on r²SCAN+rVV10's structures, and not those methods' own minima or saddles. RPBE has no dispersion term, so can put a state that dispersion binds, as it does a large adsorbed molecule, far too high.", "search": "Each slab was relaxed by DFT from the built lattice, with no search for rebuilt forms, so a lower form may exist.", "warnings": "The optimiser's points go through the program's interface for dynamics, which can warn of a trajectory's energy whenever the search jumps to an unrelated structure. A real change of electronic state at a given structure shows against its single point, and is then listed as a doubt."}, "known_errors": ["This sort of step missed our check against measurements. Against 6 measured segregation enthalpies on Si(001) and Ge(001), r²SCAN+rVV10 was off by 0.29 eV on average (53% of their mean size), and too low in 4. On the same structures the error was 0.30 eV (53%) in HSE06-D3(BJ), 0.26 eV (47%) in rev-vdW-DF2, 0.28 eV (51%) in RPBE. Of 9 differences over 0.3 eV between those cases, r²SCAN+rVV10 had the right sign in 8, and was off by 0.39 eV (72%) on average. The references are all one laboratory's, from growth that may not have reached equilibrium, and no compound was checked.", "On our structures, mostly of non-metals, VASP's single points repeated 133 of r²SCAN+rVV10's barriers to 0.008 eV on average (1% of their mean size), and 159 reaction energies to 0.012 eV (1%). A finer k-mesh moved such values by under 0.01 eV on average (under 1%), and by 0.17 eV at most.", "Segregation energies can depend more on the k-mesh than that average, where the dopant gives a carrier. A dopant can also give its carrier to the surface's own states, and its energy then needn't have levelled off by the deep reference's layer.", "Energies are electronic ones, extrapolated to no smearing, with no zero-point, thermal or entropy terms and no spin–orbit coupling. They hold for this slab and coverage, and the slab's size wasn't varied for this case."], "doubts": ["Some of these results are doubtful; see the notes after them."], "values": [{"quantity": "segregation energy to the second atomic layer (a fourfold site)", "definition": "The neutral slab's energy with the Cd atom there, less that with it in the sixth atomic layer, so it's negative where the shallower site is favoured. There is one Cd atom to 255 Å² of the face, so neither state is the dilute bulk's. Where a layer has several such sites, the lowest counts. A state whose carrier was spread out was also relaxed from the structure and moments of one in which it's trapped.", "eV": {"r²SCAN+rVV10": -0.1, "HSE06-D3(BJ)": -0.18, "rev-vdW-DF2": -0.08, "RPBE": -0.13}, "agreement": "The slab's 3 methods with dispersion agree on the sign, and span 0.10 eV. RPBE, without dispersion, has the same sign as r²SCAN+rVV10."}, {"quantity": "segregation energy to the second atomic layer (a threefold site)", "definition": "As for the value before, at this site.", "eV": {"r²SCAN+rVV10": -0.46, "HSE06-D3(BJ)": -0.66, "rev-vdW-DF2": -0.3, "RPBE": -0.35}, "agreement": "The slab's 3 methods with dispersion agree on the sign, and span 0.36 eV, or 78% of r²SCAN+rVV10's value. RPBE, without dispersion, has the same sign as r²SCAN+rVV10."}, {"quantity": "segregation energy to the fourth atomic layer", "definition": "As for the value before, at this site.", "eV": {"r²SCAN+rVV10": -0.34, "HSE06-D3(BJ)": -0.53, "rev-vdW-DF2": -0.15, "RPBE": -0.19}, "agreement": "The slab's 3 methods with dispersion agree on the sign, and span 0.38 eV, or 112% of r²SCAN+rVV10's value. RPBE, without dispersion, has the same sign as r²SCAN+rVV10."}], "notes": ["HSE06-D3(BJ)'s values are less sure, since the program warned of the state “Cd in the sixth atomic layer” (gap may close)."], "states": {"about": "All of these are r²SCAN+rVV10's, unless a key names another method. An atom's number is its place in the cell, and a bonded neighbour is any atom within about 1.3 times the sum of the covalent radii, which at a saddle can be a mere contact. Bader's charges are left out where their basins were doubtful, and on a slab with covalent bonds between like atoms, where their signs can mislead. Löwdin's are on another scale, and are too positive by the electrons that their orbitals miss, as their mean shows. Atoms' moments are Hirshfeld's. A slab's gap and edges are those of the whole thin slab at its k-points, surface states and underside included, so they aren't the material's own. Those points omit Γ, so they can overstate even the slab's gap, and serve only to compare states. The dipole is the whole cell's, and is positive where its positive end is on top.", "each": [{"state": "Cd in the second atomic layer (a fourfold site)", "formula": "CdGa₇₅As₈₈H₂₄", "forms_relaxed_by_dft": 2, "bonded_neighbours_Å": {"Cd16": "As34 2.64, As5 2.66, As6 2.68, As30 2.70"}, "loewdin_charges_e": {"Cd16": 1.25, "mean of all atoms": 0.03}, "moments_muB": {"cell": 1.0, "As30": 0.24, "As6": 0.15}, "gap_eV": {"r²SCAN+rVV10": 0.07, "HSE06-D3(BJ)": 0.28}, "band_edges_from_the_vacuum_eV": {"HSE06-D3(BJ)": {"highest_filled": -5.6, "lowest_empty": -5.32}}, "dipole_e_Å": -1.02, "positions_Å": "As5 3.90 9.08 21.42; As6 8.15 9.07 21.36; Cd16 6.00 9.90 19.99; As30 6.08 7.95 18.12; As34 6.06 12.06 18.48"}, {"state": "Cd in the second atomic layer (a threefold site)", "formula": "CdGa₇₅As₈₈H₂₄", "forms_relaxed_by_dft": 2, "bonded_neighbours_Å": {"Cd14": "As27 2.54, As4 2.58, As31 2.59"}, "loewdin_charges_e": {"Cd14": 1.18, "mean of all atoms": 0.03}, "moments_muB": {"cell": 1.0, "As4": 0.49, "As31": 0.11}, "gap_eV": {"r²SCAN+rVV10": 0.21, "HSE06-D3(BJ)": 0.55}, "band_edges_from_the_vacuum_eV": {"r²SCAN+rVV10": {"highest_filled": -5.3, "lowest_empty": -5.09}, "HSE06-D3(BJ)": {"highest_filled": -5.47, "lowest_empty": -4.92}}, "dipole_e_Å": -0.72, "positions_Å": "As4 7.92 6.99 21.18; Cd14 9.71 5.98 19.62; As27 10.12 3.80 18.37; As31 10.14 8.06 18.14"}, {"state": "Cd in the fourth atomic layer", "formula": "CdGa₇₅As₈₈H₂₄", "forms_relaxed_by_dft": 4, "bonded_neighbours_Å": {"Cd44": "As60 2.59, As56 2.62, As27 2.62, As28 2.67"}, "loewdin_charges_e": {"Cd44": 1.25, "mean of all atoms": 0.03}, "moments_muB": {"cell": 1.0, "As28": 0.54}, "gap_eV": {"r²SCAN+rVV10": 0.5, "HSE06-D3(BJ)": 0.89}, "band_edges_from_the_vacuum_eV": {"r²SCAN+rVV10": {"highest_filled": -5.32, "lowest_empty": -4.83}, "HSE06-D3(BJ)": {"highest_filled": -5.52, "lowest_empty": -4.63}}, "dipole_e_Å": -0.76, "positions_Å": "As27 9.87 4.01 18.63; As28 14.12 2.98 18.35; Cd44 11.99 3.98 17.08; As56 12.07 1.99 15.39; As60 12.10 6.08 15.56"}, {"state": "Cd in the sixth atomic layer", "formula": "CdGa₇₅As₈₈H₂₄", "forms_relaxed_by_dft": 6, "bonded_neighbours_Å": {"Cd75": "As59 2.58, As60 2.59, As91 2.59, As95 2.60"}, "loewdin_charges_e": {"Cd75": 1.28, "mean of all atoms": 0.03}, "moments_muB": {"cell": 1.0}, "gap_eV": {"r²SCAN+rVV10": 0.02, "HSE06-D3(BJ)": 0.05}, "dipole_e_Å": -1.14, "positions_Å": "As59 7.97 5.90 15.53; As60 12.25 5.95 15.77; Cd75 10.18 5.98 14.20; As91 10.07 3.96 12.58; As95 10.04 8.03 12.60"}]}, "notes_on_the_results": {"doubts": ["In the deep reference the dopant's carrier is spread out, while with the dopant in some shallower sites it's trapped on one other atom. Those values include that trapping, which a hybrid tends to favour.", "In at least one state a carrier lies partly on the slab's held underside, so the energies may differ from a thick crystal's."]}, "run_times": ["r²SCAN+rVV10 relaxation in our DFT code, with the learned potential PET-MAD choosing the steps, 14 runs (188 atoms): 1,091 to 4,755 s each on 32 vCPUs (AMD EPYC, Intel Xeon).", "r²SCAN+rVV10 single point in our DFT code, with a search for lower electronic states, 14 runs (188 atoms): 316 to 1,031 s each on 32 vCPUs (AMD EPYC, Intel Xeon).", "rev-vdW-DF2 single point in our DFT code, with a search for lower electronic states, 4 runs (188 atoms): 291 to 778 s each on 32 vCPUs (AMD EPYC, Intel Xeon).", "RPBE single point in our DFT code, with a search for lower electronic states, 4 runs (188 atoms): 205 to 577 s each on 32 vCPUs (AMD EPYC).", "HSE06-D3(BJ) single point in our DFT code, with a search for lower electronic states, 4 runs (188 atoms): 58 to 91 s each on one H100."]}